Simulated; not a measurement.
{"formula": "Ba2CaPd4Bi3", "space_group": "P-4m2", "property": "Bader charges", "method": {"name": "r²SCAN+rVV10, with Bader's analysis of the density", "program": "our DFT code", "known_error": "In our tests on over 100 crystals, our DFT code's and VASP's mean charges of an element differed by 0.01 e in the median, and by about 0.3 e at most, in perchlorates, where our DFT code's match a calculation with all the electrons."}, "notes": ["Sites are numbered by element in the order of the structure's list, and are given only where an element's atoms differ by 0.05 e or more.", "A Bader charge is not an oxidation state: in a salt it's usually smaller, and in an alloy it also counts how the atoms share the space.", "Our own script averages the atoms' charges, and gives any maximum of the density on a bond between two like atoms of a non-metal or metalloid to those atoms.", "Electrons between the atoms, as in an electride, count as an atom's unless the density has a maximum there.", "The values leave out spin–orbit coupling."], "values": {"mean_charges_e": {"Ba": 1.26, "Ca": 1.32, "Pd": -0.76, "Bi": -0.26}, "charges_of_unlike_sites_e": {"Pd1": -0.55, "Pd2": -0.55, "Pd3": -0.98, "Bi1": -0.55, "Bi2": -0.11}, "mean_basin_volumes_Å3": {"Ba": 27.7, "Ca": 14.7, "Pd": 25.4, "Bi": 30.0}}, "structure": {"cell": {"a": 4.81, "c": 11.302}, "sites": [["Ba", "2g", 0, 0.5, 0.2695], ["Ca", "1a", 0, 0, 0], ["Pd", "1c", 0.5, 0.5, 0.5], ["Pd", "1d", 0, 0, 0.5], ["Pd", "2g", 0, 0.5, 0.8639], ["Bi", "1b", 0.5, 0.5, 0], ["Bi", "2g", 0, 0.5, 0.6221]], "relaxed_in": "r²SCAN+rVV10", "starting_structure": "a calculated one from the Alexandria database"}, "ground_state": {"method": "r²SCAN+rVV10", "program": "our DFT code", "energy_above_hull_meV_per_atom": 31, "magnetic_order": "none"}, "run_times": {"this_property": ["Our DFT code, r²SCAN+rVV10 single point with Bader charges (10 atoms, 300 k-points): 50 s on 4 vCPUs (AMD EPYC)."]}}